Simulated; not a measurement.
{"formula": "Ca2CuO2Cl2", "space_group": "I4/mmm", "property": "lattice thermal conductivity", "of": {"temperature_K": 600}, "method": {"name": "the phonons' Boltzmann equation with three-phonon, four-phonon and isotope scattering but none by spins, and wave-like tunnelling between branches, on forces from r²SCAN", "program": "The DFT code, phono3py 4.13 and FourPhonon 1.3, with our own scripts for the force constants", "known_error": "In our tests near 300 K, some in PBEsol, crystals that were too anharmonic for this method or had imaginary modes came out at 0.3 to 4 times the measured value."}, "notes": ["Wavevectors q are in the reciprocal axes of the conventional cell.", "The remaining notes are on the crystal's structure and ground state.", "r²SCAN can choose the wrong magnetic order, or give one to a crystal that really has none."], "caution": "Some of these results are doubtful; see the notes after them.", "structure": {"cell": {"a": 3.843, "c": 15.279}, "sites": [["Ca", "4e", 0, 0, 0.3978], ["Cu", "2a", 0, 0, 0], ["O", "4c", 0, 0.5, 0], ["Cl", "4e", 0, 0, 0.1804]], "relaxed_in": "r²SCAN", "starting_structure": "a measured one from the Crystallography Open Database"}, "values": {"conductivity_W_per_m_K": null}, "ground_state": {"method": "r²SCAN", "program": "dft", "energy_above_hull_meV_per_atom": 0, "magnetic_order": "antiferromagnetic"}, "notes_on_the_results": {"notes": ["The conductivity isn't settled, since at 600 K the calculated widths of its phonons are on average 15.0% of their frequencies, and we trust this perturbation theory only up to 8%. The fitted force constants give no imaginary phonon.", "The solution itself came to 1.47 W/(m K), as a mean over directions. That and the figures below may be far off, and count as no values. In our tests, crystals that were too anharmonic mostly came out at 0.4 to 0.9 times their measured conductivities, but CuI at 4 times. The force constants were fitted to the forces in 50 randomly displaced supercells, with Born charges found by perturbation theory with PBEsol+U, on the crystal as relaxed in that, with a U of 7 eV on Cu.", "By direction, the solution came to 1.87 W/(m K) in the plane of a and b, and 0.67 along c.", "The forces are those of the antiferromagnetic state that was calculated, at 0 K. Its spins then have less symmetry than the crystal, so the fit averages the force constants over their domains, and misses the harmonic forces by 1.0%. Heat that the spins carry is left out, and so is their scattering of phonons. That scattering would lower the lattice's part, above all where the spins are disordered. In our test at 300 K, MnF₂, MnO and MnTe, and NiO and Fe₂O₃ with a U, came out at 0.7 to 1.4 times their measured conductivities, but Cr₂O₃ at 3.4 times.", "The heat capacity is 2.48 MJ/(m³ K). In displacements as large as classical thermal motion's, the cubic forces are 24% of the harmonic ones. The strongest bonds set that figure, which says little of a loosely held atom. Over all the modes, most of which carry little heat, the phonons' widths are on average 15.0% of their frequencies. Four-phonon collisions make 21% of the scattering of those that carry the heat.", "Half of the heat is carried by phonons below 85 cm⁻¹, and nine tenths below 489, in a spectrum that reaches 663. Half is carried by free paths of over 2.2 nm, in modes that hold 2.5% of the heat capacity. Half is carried by phonons that are faster than 3.3 km/s, and half by those that live longer than 0.71 ps. These medians follow whichever modes still carry the heat, so more scattering can raise them. Those figures are of the mean over directions. In the worst one, half of the heat is carried by modes that hold 1.2% of the heat capacity, and the carriers' velocities have a median component that way of 1.6 km/s, and their lifetimes a median of 0.71 ps. In the best, those are 1.7%, 2.8 km/s and 0.71 ps.", "By frequency, in steps of 100 cm⁻¹ from zero, the shares of the heat are 56, 19, 10, 3, 2 and 8%, with 2% above 600. By branch, counted from the lowest at each wavevector, the first 6 carry 17, 22, 23, 4, 3 and 1%, and the other 15 together 32%.", "These are the 8 modes with the largest shares of the heat on this mesh of 1,350 wavevectors, each with its number of equivalent wavevectors, its frequency, speed and lifetime, and their joint share: branch 3 at q = (1/15, 0, 0), ×4, 40 cm⁻¹, 6.8 km/s, 5.3 ps, 4.1%; branch 3 at q = (1/15, 0, 1/3), ×8, 48 cm⁻¹, 6.2 km/s, 2.7 ps, 3.5%; branch 2 at q = (1/15, 0, 0), ×4, 25 cm⁻¹, 4.2 km/s, 9.8 ps, 3.0%; branch 2 at q = (1/15, 0, 1/3), ×8, 32 cm⁻¹, 3.7 km/s, 4.7 ps, 2.3%; branch 3 at q = (1/15, 1/15, 1/3), ×8, 64 cm⁻¹, 6.1 km/s, 1.6 ps, 1.8%; branch 3 at q = (1/15, 1/15, 0), ×4, 57 cm⁻¹, 6.4 km/s, 2.4 ps, 1.5%; branch 1 at q = (1/15, 0, 0), ×4, 17 cm⁻¹, 2.9 km/s, 9.8 ps, 1.4%; branch 2 at q = (1/15, 1/15, 0), ×4, 32 cm⁻¹, 3.8 km/s, 5.6 ps, 1.2%. The modes nearest Γ also stand for the longer waves that the mesh misses, so their shares, and those of the lowest frequencies, depend on the mesh. The four-phonon rates are sampled at random, so the lifetime and share of a mode that is scattered mostly that way can be far off.", "It would be 24% higher without four-phonon scattering, the same with one isotope of each element, and 1% lower by relaxation times, which treat every collision as resisting the flow. Tunnelling between modes gives 28% of it, or 0.42 W/(m K), which is left out of the shares of the heat above. Our own correction for the longest sound waves, which phono3py's mesh samples poorly, gives 6% of the conductivity. In grains of 100 nm, whose walls scatter every phonon, it is 1.39 W/(m K), or 95% as much. That includes 0.42 W/(m K) of tunnelling, which was calculated again with the walls' scattering added to the modes' widths. Of the heat in those grains, tunnelling aside, half is carried below 91 cm⁻¹ and nine tenths below 519, and the lowest three branches carry 58%. With tunnelling, the conductivity within such a grain is 1.77 W/(m K) along a, 1.77 along b and 0.65 along c. Tunnelling isn't calculated again for the mean values without four-phonon scattering and with one isotope of each element, but is held at 0.42 W/(m K).", "By the fitted force constants, the lowest optical mode at Γ is 114 cm⁻¹, moving the atoms mostly perpendicular to c, with 68% of its kinetic energy on Cl and 20% on Cu; and the lowest mode of the waves that double the cell, at q = (1/2, 1/2, 0), is 34 cm⁻¹, moving the atoms mostly perpendicular to c, with 100% of its kinetic energy on O. Under 40 cm⁻¹ the fit can be off by tens of cm⁻¹, and can hide a weak instability. A mode can be low because its atoms are heavy, so these shares needn't show which atom is held most loosely.", "At 600 K its phonons are strongly damped. Heat then also shifts their frequencies, which is left out, and can change the value by a third or more.", "In its harmonic spectrum, by frozen waves, a mode at Γ or on the zone's boundary is too soft, beside the calculation's noise, to be sure of its frequency or that it's real.", "The remaining notes are on the crystal's structure and ground state.", "Without a U, the gap in r²SCAN of a compound with moments on an open d shell can be several times too narrow."]}, "run_times": {"this_property": ["Drawing of randomly displaced supercells: 1 s on 4 vCPUs (AMD EPYC).", "r²SCAN single point, 52 runs (spin-polarised): from 16 s (56 atoms, 6 k-points) to 51 s (70 atoms, 12 k-points) on 16 vCPUs (AMD EPYC), summing to 25 min.", "r²SCAN single point, 2 runs (56 atoms, spin-polarised): 19 s (2×2×2 k-mesh) and 33 s (12 k-points) on 16 vCPUs (AMD EPYC).", "PBEsol+U single point, 5 runs (14 atoms, spin-polarised): from 9 s (24 k-points, light settings) to 27 s (200 k-points) on 4 vCPUs (AMD EPYC), summing to 67 s.", "PBEsol+U search for the lowest filling of the orbitals, 2 runs (14 atoms, 15 k-points, spin-polarised, light settings): 5 to 7 s each on 4 vCPUs (AMD EPYC).", "PBEsol+U relaxation (14 atoms, 36 k-points, spin-polarised, 7 steps): 26 s on 4 vCPUs (AMD EPYC).", "PBEsol+U single point with band energies, 2 runs (14 atoms, 200 k-points, spin-polarised): 12 s (bands at 51 k-points) and 14 s (bands at 68 k-points) on 16 vCPUs (AMD EPYC).", "PBEsol+U single point with band energies (14 atoms, 200 k-points, bands at 10 k-points, spin-polarised): 27 s on 4 vCPUs (AMD EPYC).", "PBEsol+U DFPT permittivity and Born charges with their ground state (14 atoms, 75 k-points, 768-point k-mesh for the field's response in a reduced basis, spin-polarised): 4.9 min on 16 vCPUs (AMD EPYC).", "phono3py and FourPhonon, phonon Boltzmann transport with three-phonon scattering and randomly sampled four-phonon processes, after a fit of force constants to given forces (7 atoms, 1,350 three-phonon q-points): 3.2 min on 16 vCPUs (AMD EPYC).", "Together these used 9.4 vCPU-hours."]}}